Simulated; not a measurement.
{"formula": "C18H13BrN2O2", "space_group": "Pc", "property": "spin–orbit splittings at the band edges", "method": {"name": "r²SCAN with spin–orbit coupling", "program": "dft", "known_error": "In our tests on 11 semiconductors with no atom heavier than tellurium, r²SCAN's split-off energies were typically 5% under the measured ones (in Carrier and Wei, arXiv:cond-mat/0403409), while its gaps are usually too narrow, and its spin splittings have had only one test against measurement (Sakano et al., arXiv:1205.3005)."}, "notes": ["The bands, and so the gap, were made self-consistent with spin–orbit coupling, with no atom moved.", "Coordinates of k are in the reciprocal axes of the conventional cell.", "The remaining notes are on the crystal's structure and ground state.", "In a crystal of molecules, the gap in r²SCAN+rVV10 was typically 35 to 45% narrower than by G₀W₀ in our tests."], "values": {"r²SCAN_gap_without_the_coupling_eV": 2.05, "r²SCAN_gap_with_the_coupling_eV": 2.05, "valence_top_at": "near k = (0, 0.5, 0.17)", "conduction_bottom_at": "zone-boundary point k = (0.5, 0.5, 0)", "valence_spin_splitting_meV": 0, "valence_spin_splitting_coefficient_α_eV_Å": "under 0.05", "conduction_spin_splitting_meV": 0, "conduction_spin_splitting_coefficient_α_eV_Å": "under 0.05"}, "structure": {"cell": {"a": 6.189, "b": 4.734, "c": 24.475, "beta": 93.89}, "sites": [["C", "2a", 0, 0.0013, 0], ["C", "2a", 0.0538, 0.1489, 0.8066], ["C", "2a", 0.4001, 0.1516, 0.4095], ["C", "2a", 0.487, 0.1013, 0.2122], ["C", "2a", 0.5184, 0.4616, 0.5118], ["C", "2a", 0.5406, 0.2446, 0.2607], ["C", "2a", 0.5799, 0.3904, 0.0586], ["C", "2a", 0.5965, 0.0945, 0.4423], ["C", "2a", 0.6137, 0.1156, 0.6935], ["C", "2a", 0.6558, 0.2566, 0.4905], ["C", "2a", 0.7283, 0.1674, 0.2913], ["C", "2a", 0.7357, 0.1213, 0.9269], ["C", "2a", 0.7803, 0.442, 0.0873], ["C", "2a", 0.7992, 0.1927, 0.7249], ["C", "2a", 0.8598, 0.2061, 0.5197], ["C", "2a", 0.8582, 0.0515, 0.7737], ["C", "2a", 0.9177, 0.3589, 0.5681], ["C", "2a", 0.9396, 0.1609, 0.9551], ["H", "2a", 0.0433, 0.324, 0.9401], ["H", "2a", 0.0729, 0.3147, 0.5897], ["H", "2a", 0.1147, 0.2584, 0.335], ["H", "2a", 0.1559, 0.0354, 0.0221], ["H", "2a", 0.3137, 0.3493, 0.4151], ["H", "2a", 0.3605, 0.5035, 0.4915], ["H", "2a", 0.437, 0.4111, 0.2744], ["H", "2a", 0.4721, 0.2331, 0.074], ["H", "2a", 0.5362, 0.2403, 0.8694], ["H", "2a", 0.5678, 0.2239, 0.6555], ["H", "2a", 0.7686, 0.2768, 0.3295], ["H", "2a", 0.8231, 0.3239, 0.1244], ["H", "2a", 0.9007, 0.3633, 0.712], ["O", "2a", 0.1239, 0.3923, 0.8041], ["O", "2a", 0.6849, 0.2948, 0.8849], ["N", "2a", 0.1501, 0.0481, 0.3405], ["N", "2a", 0.3291, 0.0263, 0.8724], ["Br", "2a", 0.2297, 0.204, 0.1702]], "relaxed_in": "r²SCAN+rVV10", "starting_structure": "a measured one from the Crystallography Open Database"}, "ground_state": {"method": "r²SCAN+rVV10", "program": "dft", "energy_above_hull_meV_per_atom": 258, "magnetic_order": "none"}, "notes_on_the_results": {"notes": ["Without the coupling, neither edge is a threefold level that lies clear of the other bands, so no split-off energy is given.", "Spins at the valence edge: the band's two branches lie within 1 meV of each other. Near the zone-boundary point k = (0, 0.5, 0) they have no splitting that is linear in k, or one with a coefficient under 0.05 eV Å. The fit gives about 0.008, which is too small to be resolved here.", "Spins at the conduction edge: the band's two branches lie within 1 meV of each other. Near the zone-boundary point k = (0.5, 0.5, 0) they have no splitting that is linear in k, or one with a coefficient under 0.05 eV Å.", "The remaining notes are on the crystal's structure and ground state.", "Its volume ends 5% smaller than in the measured structure from which it began. The calculation leaves out thermal and zero-point expansion."]}, "run_times": {"this_property": ["r²SCAN single point, 2 runs (72 atoms): 21 s (18 k-points) and 44 s (60 k-points) on 16 vCPUs (Intel Xeon).", "r²SCAN single point with band energies, 3 runs (72 atoms, 18 k-points): from 51 s (bands at 59 k-points) to 88 s (bands at 40 k-points) on 16 vCPUs (Intel Xeon), summing to 3.3 min.", "r²SCAN+SOC single point with band energies (72 atoms, 18 k-points, with a search for the band edges over many further k-points): 5.0 min on 16 vCPUs (Intel Xeon).", "Together these used 2.5 vCPU-hours."]}}